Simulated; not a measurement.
{"formula": "CeNi2Al3", "space_group": "P6/mmm", "property": "relaxed structure and ground state", "method": {"name": "PBEsol", "program": "dft", "in_general": "The crystal is relaxed with density functional theory in a plane-wave PAW code, using PBEsol, a GGA functional, with spin. DFT starts from a learned potential's guess (PET-MAD or PET-OMat) where that lies near the starting structure, and from the starting structure too where the guess goes far. A few collinear magnetic orders are tried wherever a moment survives, and the relaxation keeps the starting symmetry unless such an order lowers it. All this is at 0 K, for perfectly ordered crystals, without zero-point energy, spin–orbit coupling, a Hubbard U or long-range dispersion forces."}, "notes": ["Ce's 4f electrons are in the valence. Functionals often place such levels poorly, and we haven't tested PBEsol on them."], "values": {"volume_Å3_per_atom": 15.8, "density_g_per_cm3": 5.93, "formation_energy_eV_per_atom": -0.576, "band_gap_eV": 0.0, "magnetic_order": "none"}, "structure": {"cell": {"a": 5.232, "c": 3.998}, "sites": [["Ce", "1a", 0, 0, 0], ["Ni", "2c", "1/3", "2/3", 0], ["Al", "3g", 0.5, 0, 0.5]], "relaxed_in": "PBEsol", "starting_structure": "a calculated one from the Materials Project", "before_relaxation": {"space_group": "P6/mmm", "cell": {"a": 5.25, "c": 4.016}, "sites": [["Ce", "1a", 0, 0, 0], ["Ni", "2c", "1/3", "2/3", 0], ["Al", "3g", 0.5, 0, 0.5]]}}, "notes_on_the_results": {"notes": ["Relaxed CeNi₂Al₃: space group P6/mmm, 6 atoms in the primitive cell, 15.80 Å³ per atom, 5.93 g/cm³", "Neighbours: Ce has 6 Ni at 3.02 Å and 12 Al at 3.29 Å. Ni has 6 Al at 2.51 Å, 3 Ce at 3.02 Å and 3 Ni at 3.02 Å. Al has 4 Ni at 2.51 Å, 4 Al at 2.62 Å and 4 Ce at 3.29 Å [icosahedron]. The shortest Ce–Ce distance is 4.00 Å.", "Formation energy: −0.576 eV per atom, from fcc Ce (space group Fm-3m), ferromagnetic fcc Ni (space group Fm-3m) and fcc Al (space group Fm-3m).", "Magnetism: no moments. No lower state came from starting with parallel or opposed spins.", "Band gap (PBEsol): none, so it is a metal. The density of states at the Fermi level, averaged over about 0.1 eV, is 0.83 per eV per atom."]}, "run_times": {"this_calculation": ["PBEsol single point, 17 runs: from 2 s (6 atoms, 441 k-points, light settings) to 53 s (12 atoms, 240 k-points, spin-polarised, light settings) on 4 vCPUs (AMD EPYC), summing to 4.0 min.", "PBEsol relaxation (6 atoms, 441 k-points, 5 steps): 12 s on 4 vCPUs (AMD EPYC).", "PBEsol single point with band energies (6 atoms, 640 k-points, bands at 213 k-points): 7 s on 4 vCPUs (AMD EPYC).", "Together these used 17 vCPU-minutes."]}}